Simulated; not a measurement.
{"property": "core-level binding energies and their shifts (XPS)", "surface": "bare NiAl(110)", "species": "PCl3 (phosphorus trichloride), adsorbed whole. Its P is bonded to 1 Ni of the surface.", "structure_from": "r²SCAN+rVV10 in our DFT code relaxed it, after a search with a learned potential. It's the lowest structure found in which the adsorbate stays whole, but the search also met a lower product of a reaction. In that functional it lies at -1.31 eV from the clean slab and the free adsorbate.", "series": ["Core levels after adsorption of the compounds MCl3 on bare NiAl(110), changing the central atom M", "Core levels after adsorption of PCl3 on bare silicides and aluminides, changing the compound"], "slab": "The slab was cut from the bulk crystal, with 4 atomic layers. The lowest 2 are held at the bulk's places. Here its cell has 32 Ni, 32 Al, P and 3 Cl in all, on 0.92 nm², which makes 1.08 of the added species per nm².", "definition": "A binding energy is the energy that takes one electron out of that atom's core shell, with the other electrons relaxed and the nuclei held, as in the main line of an X-ray photoelectron spectrum (XPS). It counts from the Fermi level. For a shift from a gas, the clean face's work function is added. A shift is this line less the other, so that a positive one is a higher binding energy. Its initial-state part is the change in the depth of the shell's Kohn–Sham level without a hole, and its final-state part is the rest, which is negative where the hole is better screened. Satellites, multiplets and vibrations are left out.", "method": "Plane-wave PAW DFT in VASP 6.6.1, in r²SCAN, RPBE and PBEsol, all on that one structure, with a cutoff of 450 eV, real-space projectors, Gaussian smearing of 0.15 eV, a Γ-centred 3×3 mesh, and the Coulomb kernel cut off across the vacuum. The PAW files are Ni, Al_GW, P_GW and Cl_GW. Each energy is the difference of two self-consistent total energies, with and without the hole (ΔSCF). The hole is spherical and has no spin, and the rest of the core is frozen. The runs have no spin. The electron goes to the Fermi level. Our own classical correction, for a charge and its mirror image with the calculated dipole, takes out the repulsion of the hole's periodic images. Charges are Bader's, from critic2, and count the hole's own. They're only a rough guide to a shift, since a hole makes its atom's basin swell, and the border between two atoms of one element moves easily. So a species' gain of Bader electrons overstates what the hole draws from the slab, most of all where its atom is bonded to the surface. A bond here is a distance within about 0.4 Å of the sum of two covalent radii.", "scale": "The calculation gives only differences, so each functional is made to match one measured line of each element, which no shift depends on: P 2p3/2 at 137.04 eV in PH3 gas (our estimate from the 136.87 eV of Perry et al., 1974, on a later calibration); Cl 2p3/2 at 207.39 eV in HCl gas (as given by Beach, 1985); Ni 2p3/2 at 852.8 eV from the Fermi level in NiAl (as given by Hsu et al., 1988); Al 2p3/2 at 72.7 eV from the Fermi level in aluminium (as given by Preobrajenski et al., 2021).", "known_errors": "Our lab check was on faces of metals, clean and with atoms or small molecules. r²SCAN missed 19 measured shifts of the substrate's own top atoms by 0.07 eV on average, or 20% of their mean size (RPBE by 0.06 eV and PBEsol by 0.06 eV), and by 0.1 at most, and had the right sign in 15 of the 15 of 0.2 eV or more. It missed 34 binding energies by 0.20 eV on average, or 0.05% (RPBE by 0.26 eV and PBEsol by 0.27 eV), and by 0.7 at most. In a change of those from one species or surface to another it missed by 0.29 eV, or 23% of the changes' mean size. That met our own marks. It had no case like this one, with such a species on this sort of substrate, so these values' errors may be larger. The scale of Al is set in a metallic crystal, and carries over to other materials less well. On such scales r²SCAN's binding energies of gases were off from measurements by -0.1 to +0.1 eV for Sn, -1.2 to -0.3 eV for Ti, -1.1 to -0.3 eV for Cr, +0.3 to +0.4 eV for Fe and +0.2 to +0.9 eV for Co (at most 0.3%), and no other element was tested. A distance between such a line and another element's has that error too, and shifts between like compounds should be surer. On the molecules by which we chose the PAW files, r²SCAN's shifts differed on average from those of all-electron PySCF, whose whole core relaxes, by 0.25 eV for P (7%; 6 molecules; 0.10 eV in the final-state part alone), 0.09 eV for Cl (3%; 7 molecules; 0.03 eV in the final-state part alone), 0.08 eV for Ni (8%; 3 molecules; 0.23 eV in the final-state part alone) and 0.15 eV for Al (6%; 6 molecules; 0.09 eV in the final-state part alone). In tests on Al, Cu or Ru, a line moved by 0.02 eV on average and 0.07 at most with the holes twice as far apart, at the same coverage (6 holes, in PBEsol); by 0.01 eV on average and 0.02 at most with a finer k-mesh (6 holes, in PBEsol); by 0.04 eV on average and 0.14 at most with a cutoff of 600 eV and exact projectors (6 holes, in r²SCAN). At the top of a tall species the holes' distance moved one by 0.11 eV. No thicker slab of a metal was tested. No shift of a surface species from a free molecule was checked against measurements, and such a one also has the error of the face's vacuum level. The lines are for this coverage, and include the field of the species in the other cells. In three PBEsol tests outside metals, a quarter of the coverage moved a line by 0.14 to 0.37 eV, or 14 to 27% of the species' change to the vacuum level. A line also depends on its structure: bonds 0.02 Å shorter moved one molecule's Hf 4f by 0.22 eV.", "substrate": {"about": "Its own lines are of a hole in a supercell of 128 atoms of the bulk crystal, at the slab's calculated lattice. The scales' crystals have lattices of their own, so even a pure metal's line can differ a little from the one that sets its scale.", "binding_energy_eV": {"Ni 2p3/2": {"r²SCAN": 852.87, "RPBE": 852.87, "PBEsol": 852.87}, "Al 2p3/2": {"r²SCAN": 72.42, "RPBE": 72.48, "PBEsol": 72.46}}, "clean_face's_work_function_eV": {"r²SCAN": 4.83, "RPBE": 4.62, "PBEsol": 4.81}, "work_function_with_the_species_in_r²SCAN_eV": 4.77}, "lines": [{"line": "P 2p3/2", "atom": "P1", "which_is": "P in PCl3, bonded to 3 Cl, and to Ni of the surface", "atoms_like_it_with_itself": 1, "bond_lengths_ang": {"Cl": [2.06, 2.08, 2.08], "surface Ni": [2.1]}, "height_over_the_clean_face's_outermost_heavy_atom_ang": 2.2, "binding_energy_eV": {"r²SCAN": 132.18, "RPBE": 132.03, "PBEsol": 132.05}, "shifts": [{"from": "free PCl3's P bonded to 3 Cl", "eV": {"r²SCAN": -2.86, "RPBE": -2.99, "PBEsol": -2.87}, "initial-state_part_in_r²SCAN_eV": 0.71, "final-state_part_in_r²SCAN_eV": -3.57}], "in_r²SCAN": {"bader_charge_without_and_with_the_hole_e": [1.41, 0.57], "species'_gain_of_bader_electrons_with_the_hole": 1.07, "correction_for_the_hole's_images_already_included_eV": 0.0}}, {"line": "Cl 2p3/2", "atom": "Cl2", "which_is": "Cl in PCl3, bonded to P", "atoms_like_it_with_itself": 3, "bond_lengths_ang": {"P": [2.08]}, "height_over_the_clean_face's_outermost_heavy_atom_ang": 3.1, "binding_energy_eV": {"r²SCAN": 199.11, "RPBE": 199.06, "PBEsol": 199.09}, "shifts": [{"from": "free PCl3's Cl bonded to P", "eV": {"r²SCAN": -2.46, "RPBE": -2.62, "PBEsol": -2.48}, "initial-state_part_in_r²SCAN_eV": 0.29, "final-state_part_in_r²SCAN_eV": -2.75}], "in_r²SCAN": {"bader_charge_without_and_with_the_hole_e": [-0.53, 0.01], "species'_gain_of_bader_electrons_with_the_hole": 0.73, "range_of_the_like_atoms'_initial-state_shifts_from_this_one_eV": [-0.05, 0.0], "correction_for_the_hole's_images_already_included_eV": -0.02}}, {"line": "Ni 2p3/2", "atom": "Ni3", "which_is": "surface Ni bonded to 6 Al and 4 Ni, and to P of the species", "atoms_like_it_with_itself": 1, "bond_lengths_ang": {"Al": [2.52, 2.52, 2.52, 2.52, 2.55, 2.55], "Ni": [2.91, 2.91, 2.94, 2.94], "species P": [2.1]}, "height_over_the_clean_face's_outermost_heavy_atom_ang": 0.1, "binding_energy_eV": {"r²SCAN": 853.36, "RPBE": 853.29, "PBEsol": 853.27}, "shifts": [{"from": "the substrate's own line", "eV": {"r²SCAN": 0.48, "RPBE": 0.42, "PBEsol": 0.4}, "initial-state_part_in_r²SCAN_eV": 0.58, "final-state_part_in_r²SCAN_eV": -0.1}], "in_r²SCAN": {"bader_charge_without_and_with_the_hole_e": [-1.38, -0.66], "correction_for_the_hole's_images_already_included_eV": 0.0}}], "agreement_of_the_functionals": {"shifts_whose_sign_they_agree_on": 3, "shifts_whose_sign_they_disagree_on": 0, "their_mean_span": "0.12 eV, or 6% of the shifts' mean size"}, "clean_face's_top_atoms'_binding_energies_in_r²SCAN_eV": ["Ni bonded to 6 Al and 4 Ni, 0.2 Å deep: 852.50", "Ni bonded to 8 Al and 6 Ni, 2.1 Å deep: 852.83"], "structure": {"about": "In Å, with z along the outward normal. The atoms with lines are numbered, and the rest of the species and the slab's nearest atoms follow.", "cell_ang": [[11.43, 0.0, 0.0], [-5.715, 8.082, 0.0], [0.0, 0.0, 20.0]], "atoms": ["P1 0.00 0.00 0.00", "Cl2 -0.95 1.57 0.98", "Ni3 0.06 0.00 -2.10", "Cl -0.96 -1.57 0.98", "Cl 1.76 -0.01 1.07", "Al 1.51 2.05 -2.20", "Al -1.41 -2.05 -2.19", "Al -1.41 2.05 -2.19", "Al 1.52 -2.05 -2.20", "Al 1.47 0.00 -4.22", "Al -1.36 0.00 -4.22", "Ni 2.96 0.01 -2.36", "Ni -2.84 0.00 -2.36", "Ni 0.05 -2.00 -4.25", "Ni 0.05 2.00 -4.25"]}, "run_times": ["the ground state of a slab in VASP, in PBEsol and then RPBE and then r²SCAN (68 atoms): 750 s on 16 vCPUs (AMD EPYC).", "a core hole of a slab in VASP, in PBEsol and then RPBE and then r²SCAN, 3 runs (68 atoms): 974 to 1,325 s each on 16 vCPUs (AMD EPYC)."]}